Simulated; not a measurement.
{"formula": "La3InTe6", "space_group": "Cmc2_1", "property": "band gap", "method": {"name": "HSE06, without phonons or spin–orbit coupling, but for the values that name the coupling", "program": "dft", "known_error": "In our tests on 150 semiconductors to which it gave 1 to 4 eV, HSE06 missed the measured gap by 0.3 eV on average, and was up to about 1 eV too narrow in ionic ones."}, "notes": ["HSE06's band edges were sought on its k-mesh, at points where the ground state's bands lie at or near their edges, and where its own levels pointed to a narrower gap. So a place that symmetry doesn't fix is usually taken from those bands, and is only rough.", "The change that spin–orbit coupling makes to the gap is from HSE06 made self-consistent with it.", "HSE06's band edges weren't searched for again with the coupling, so its gap with that may really be narrower.", "In our tests on 16 gaps under 4 eV, HSE06 with the coupling was 0.2 eV narrower than measured on average, and it can be 1 eV narrower in an ionic crystal.", "Coordinates of k are in the reciprocal axes of the conventional cell."], "caution": "The crystal's structure or ground state is in some doubt; see the notes after the results.", "structure": {"cell": {"a": 12.537, "b": 15.445, "c": 7.562}, "sites": [["La", "4a", 0, 0.0958, 0], ["La", "8b", 0.1821, 0.4036, 0.1065], ["In", "4a", 0, 0.2958, 0.6412], ["Te", "4a", 0, 0.2768, 0.2763], ["Te", "4a", 0, 0.4641, 0.7958], ["Te", "8b", 0.1628, 0.0369, 0.3014], ["Te", "8b", 0.1744, 0.2316, 0.8321]], "relaxed_in": "r²SCAN+rVV10", "starting_structure": "a calculated one from the Alexandria database"}, "values": {"band_gap_eV": 1.54, "gap_type": "indirect", "valence_top_at": "Γ", "conduction_bottom_at": "near k = (0, 0, 0.35)", "least_direct_gap_eV": 1.7, "least_direct_gap_at": "zone-boundary point k = (0, 1, 0)", "band_gap_with_spin_orbit_eV": 1.35, "least_direct_gap_with_spin_orbit_eV": 1.51}, "ground_state": {"method": "r²SCAN+rVV10", "program": "dft", "energy_above_hull_meV_per_atom": 40, "band_gap_eV": 1.2, "band_gap_with_spin_orbit_eV": 1.04, "magnetic_order": "none"}, "notes_on_the_results": {"notes": ["At their nearest, the two edges' k-points lie 0.29 Å⁻¹ apart.", "The remaining notes are on the crystal's structure and ground state.", "The ground state's band edges weren't searched for again with spin–orbit coupling, so its gap with that may be too wide."]}, "run_times": {"this_property": ["HSE06 single point with band energies, 2 runs (20 atoms): 17 s (8 k-points, bands at 1 k-point) and 45 s (16 k-points, bands at 5 k-points) on 32 vCPUs (AMD EPYC).", "HSE06+SOC single point with band energies (20 atoms, 8 k-points, bands at 1 k-point): 2.0 min on 32 vCPUs (AMD EPYC).", "Together these used 97 vCPU-minutes."]}}